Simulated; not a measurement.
{"formula": "SrMnZr2N4", "space_group": "Cmcm", "property": "band gap", "method": {"name": "HSE06, without phonons or spin–orbit coupling", "program": "dft", "known_error": "In our tests on 44 magnetic insulators of 3d metals, HSE06 missed the measured gap, mostly an edge of absorption, by 0.7 eV on average, and was usually too wide."}, "notes": ["Whether the gap is direct is judged in the zone of the magnetic cell, which is twice as large as the crystal's primitive cell and folds its bands.", "HSE06 can hold up moments and open a false gap in a compound that is really a metal, as many with one d electron or a mixed valence are.", "The remaining notes are on the crystal's structure and ground state.", "r²SCAN can give a metal moments that are too large, or that the real one lacks, and can choose the wrong order."], "caution": "The crystal's structure or ground state is in some doubt; see the notes after the results.", "values": {"band_gap_eV": 0.23, "gap_type": "indirect", "least_direct_gap_eV": 0.58}, "structure": {"cell": {"a": 3.311, "b": 11.251, "c": 11.435}, "sites": [["Sr", "4c", 0, 0.1001, 0.25], ["Mn", "4c", 0, 0.8322, 0.25], ["Zr", "8f", 0, 0.3664, 0.0475], ["N", "4a", 0, 0, 0], ["N", "4c", 0, 0.4239, 0.25], ["N", "8f", 0, 0.2599, 0.6051]], "relaxed_in": "r²SCAN", "starting_structure": "a calculated one from the Alexandria database"}, "ground_state": {"method": "r²SCAN", "program": "dft", "energy_above_hull_meV_per_atom": 2, "band_gap_eV": 0.0, "magnetic_order": "antiferromagnetic"}, "notes_on_the_results": {"notes": ["The remaining notes are on the crystal's structure and ground state.", "In its magnetic order, a distortion shifts atoms by up to 0.02 Å, which is averaged out in the structure that is given.", "The ground state's bands, in r²SCAN, touch or overlap only slightly, and that functional can close a real gap."]}, "run_times": {"this_property": ["HSE06 single point with band energies, 3 runs (32 atoms, 40 k-points, spin-polarised): from 78 s (bands at 7 k-points) to 2.8 min (bands at 5 k-points) on 32 vCPUs (AMD EPYC), summing to 5.6 min.", "PBEsol+U single point, 2 runs (32 atoms, 8 k-points, spin-polarised): 14 to 23 s each on 4 vCPUs (AMD EPYC).", "PBEsol+U search for the lowest filling of the orbitals (32 atoms, 8 k-points, spin-polarised, light settings): 22 s on 4 vCPUs (AMD EPYC).", "Together these used 3.1 vCPU-hours."]}}